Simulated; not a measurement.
{"material": "P2₁/m ZrTe₃(001) on Cmcm CaAg(001)", "family": "joints between two conductors", "design": {"substrate": "CaAg", "film": "ZrTe3", "fit": 1}, "method": "One abrupt interface between two stoichiometric slabs in vacuum, at 0 K, with the film strained to the substrate. Indices are on the axes of each space group's standard setting. Each crystal was relaxed beforehand in r²SCAN+rVV10 in VASP. The learned potential PET-MAD ranked its faces and endings, and with D3 chose the arrangement, and but for magnetic metals and some other magnets set the film's thinning and inner displacements and each slab's far face, which DFT holds as they are. r²SCAN+rVV10 in our DFT code (PAW, 480 eV, dipole correction) relaxed up to 6 Å on each side of the interface, and the same atoms of each slab alone, for up to three pairs of endings. The values are those of the pair with the highest work of separation less the cost of its two cuts, which is the potential's less what the bare slabs gain in DFT.", "check_against_measurements": {"summary": "The works were compared with published values for 30 pairs. The 6 pairs of solid elements, whose values rest on estimated surface energies, were 0.27 J/m² off (root mean square), but the 24 of a metal on a carbide, nitride or boride, mostly measured as liquid drops and then raised by 28% (the median by which the solid metals' calculated surface energies exceed their liquids' measured surface tensions), were 1.3 J/m² too high on average, and their differences hardly beat predicting none (1.15 against 1.26 J/m²). The work functions of 41 faces, nearly all of elements, were 0.31 eV off, and 0.11 eV too low on average. Works between other compounds, and the distance, are unchecked. About a fifth of the library was added after this comparison: most of its magnets, ordered alloys and semimetals, every crystal of over 24 atoms, and those with Pr, Nd or a noble gas.", "properties": {"work of separation": {"bar": "missed, with an error in a change of 1.18 J/m², against a bar of 0.45 and 1.44 for predicting no change", "least_change_taken_as_resolved": "1.45 J/m²"}, "contact potential": {"bar": "missed, with an error in a change of 0.41 eV, against a bar of 0.30 and 0.82 for predicting no change", "least_change_taken_as_resolved": "0.45 eV"}}}, "warnings": ["Nothing tests how far the two crystals would react in time, or whether this interface could be grown. Other faces, endings or oxygen contents can give very different values."], "caution": "Some of these results are doubtful; see the notes after them.", "substrate": {"formula": "CaAg", "space_group": "Cmcm", "lattice_lengths_A": [3.979, 11.276, 4.695], "face": "(001)", "cells_in_the_ending": 1, "outer_planes_before_relaxing": "CaAg, CaAg at 2.3 Å", "on_the_relaxed_bare_face": "each element's outermost atom lies at a depth of 0.0 Å for Ca and 0.0 Å for Ag", "bare_work_function_eV": 3.2}, "film": {"formula": "ZrTe3", "space_group": "P2_1/m", "lattice_lengths_A": [5.916, 3.972, 10.22], "face": "(001)", "cells_in_the_ending": 1, "outer_planes_before_relaxing": "Te₂, Zr at 1.7 Å, Te at 2.9 Å", "on_the_relaxed_bare_face": "each element's outermost atom lies at a depth of 0.0 Å for Te and 1.8 Å for Zr", "note": "The lattice lengths are the unstrained crystal's, and the bare levels the strained film's.", "bare_work_function_eV": 4.89}, "fit": "2 cells of ZrTe₃(001) on 2 of CaAg(001), with [010] along [100], in 44.9 Å² and 52 atoms; the film is strained by +0.2% and −4.7% in the plane and +1.1% along its normal", "values": {"work_of_separation_J_per_m2": 1.6, "shortest_distance_across_A": 2.87, "contact_potential_eV": 1.69}, "standard_errors": {}, "definitions": {"work_of_separation_J_per_m2": "The energy to part the interface into two relaxed slabs, with the film still strained.", "shortest_distance_across_A": "The shortest distance between an atom of the substrate and one of the film.", "contact_potential_eV": "The film's work function less the substrate's, on the bare faces that join."}, "search": ["the learned potential PET-MAD, with D3's dispersion, relaxed 32 placings, and has a work of separation of 1.70 J/m² for this one", "CaAg ends, before relaxing and in one cell of its face, in CaAg, CaAg at 2.3 Å", "ZrTe₃ ends, before relaxing and in one cell of its face, in Te₂, Zr at 1.7 Å, Te at 2.9 Å"], "other_endings": [], "bonding": "shortest distance across 2.87 Å (Te–Ag, the film's atom first); contacts within 1.17 times their covalent radii and 0.7 Å of both atoms' shortest: Te–Ag 6.7 per nm² at 2.87–2.93 Å, Te–Ca 15.6 per nm² at 3.03–3.43 Å", "structure": {"cell_A": [[3.979, 0.0, 0.0], [0.0, 11.276, 0.0], [0.0, 0.0, 43.2]], "symbols": "Ca Ag Ca Ag Ca Ag Ca Ag Ca Ag Ca Ag Ca Ag Ca Ag Ca Ag Ca Ag Te Te Zr Te Te Zr Te Te Te Te Zr Te Te Zr Te Te Te Te Zr Te Te Zr Te Te Te Te Zr Te Te Zr Te Te", "substrate_atoms": 20, "positions_from_the_learned_potential_A": [[1.99, 4.1, 7.26], [1.99, 0.93, 7.28], [0.0, 1.61, 9.52], [3.98, 4.78, 9.5], [1.99, 4.04, 11.82], [1.99, 0.82, 11.82], [0.0, 1.67, 14.15], [0.01, 4.78, 14.22], [2.0, 4.15, 16.7], [2.0, 0.93, 16.43], [3.98, 9.74, 7.26], [0.0, 6.56, 7.28], [1.99, 7.25, 9.52], [1.99, 10.42, 9.5], [3.98, 9.68, 11.82], [3.98, 6.46, 11.82], [2.0, 7.2, 14.14], [2.0, 10.5, 14.1], [0.01, 9.73, 16.27], [0.01, 6.51, 16.4], [2.0, 0.83, 35.94], [2.0, 9.32, 35.89], [0.01, 10.74, 34.24], [0.01, 7.91, 33.02], [2.0, 10.74, 32.02], [2.0, 7.92, 30.8], [0.01, 9.33, 29.15], [0.0, 0.93, 29.05], [2.0, 10.78, 25.75], [2.0, 8.02, 25.67], [0.01, 9.42, 24.01], [0.01, 0.98, 22.81], [2.0, 9.43, 21.75], [2.0, 1.04, 20.63], [2.0, 8.01, 17.82], [0.02, 10.75, 19.13], [2.0, 6.47, 35.94], [2.0, 3.68, 35.89], [0.01, 5.1, 34.24], [0.01, 2.28, 33.02], [2.0, 5.1, 32.02], [2.0, 2.28, 30.8], [0.01, 3.69, 29.15], [0.0, 6.57, 29.05], [2.0, 5.15, 25.75], [2.0, 2.38, 25.67], [0.01, 3.79, 24.01], [0.0, 6.61, 22.78], [2.0, 3.83, 21.79], [1.99, 6.66, 20.62], [0.01, 2.36, 18.79], [0.01, 5.29, 19.03]], "relaxed_positions_A": [[1.99, 4.1, 7.26], [1.99, 0.93, 7.28], [0.0, 1.61, 9.52], [3.98, 4.78, 9.5], [1.99, 4.04, 11.82], [1.99, 0.82, 11.82], [0.0, 1.68, 14.16], [0.0, 4.82, 14.19], [2.0, 4.2, 16.71], [1.99, 0.96, 16.46], [3.98, 9.74, 7.26], [0.0, 6.56, 7.28], [1.99, 7.25, 9.52], [1.99, 10.42, 9.5], [3.98, 9.68, 11.82], [3.98, 6.46, 11.82], [1.99, 7.22, 14.14], [1.99, 10.54, 14.11], [0.01, 9.74, 16.26], [0.01, 6.53, 16.38], [2.0, 0.84, 35.94], [2.0, 9.33, 35.88], [0.01, 10.75, 34.23], [0.01, 7.92, 33.01], [2.0, 10.75, 32.01], [2.0, 7.93, 30.8], [0.01, 9.34, 29.14], [0.0, 0.95, 29.04], [1.99, 10.79, 25.74], [2.0, 8.03, 25.66], [0.01, 9.44, 24.0], [0.01, 0.98, 22.81], [2.0, 9.44, 21.77], [2.0, 1.02, 20.63], [2.0, 8.0, 17.83], [0.01, 10.73, 19.12], [2.0, 6.48, 35.94], [2.0, 3.69, 35.88], [0.01, 5.11, 34.23], [0.01, 2.29, 33.01], [2.0, 5.11, 32.01], [2.0, 2.29, 30.8], [0.01, 3.7, 29.14], [0.0, 6.58, 29.04], [1.99, 5.16, 25.74], [2.0, 2.39, 25.66], [0.01, 3.8, 24.0], [0.01, 6.63, 22.78], [2.0, 3.82, 21.8], [2.0, 6.66, 20.6], [0.01, 2.35, 18.8], [0.01, 5.29, 19.04]], "largest_force_eV_per_A": 0.043}, "notes_on_the_results": {"warnings": ["The joined cell has rearranged, moving an atom of Te in ZrTe₃ by 2.3 Å, and another search could end elsewhere."]}, "run_times": ["structure search with the learned potential PET-MAD and D3 (52 atoms): 101 s on 16 vCPUs (AMD EPYC).", "r²SCAN+rVV10 relaxation of a slab in our DFT code, 2 runs (32 to 52 atoms): 54 to 69 s each on 16 vCPUs (AMD EPYC).", "r²SCAN+rVV10 single point of a slab in our DFT code, 2 runs (32 to 52 atoms): 43 to 88 s each on 16 vCPUs (AMD EPYC, Intel Xeon).", "r²SCAN+rVV10 relaxation of a slab in our DFT code (20 atoms): 74 s on 16 vCPUs (AMD EPYC).", "r²SCAN+rVV10 single point of a slab in our DFT code (20 atoms): 83 s on 16 vCPUs (Intel Xeon)."]}